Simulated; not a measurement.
{"material": "amorphous Ti₀.₉Lu₀.₁O₁.₉₅ on monolayer MoSe₂", "family": "amorphous insulators on monolayer channels", "design": {"channel": "MoSe2", "host": "Ti", "guest": "Lu", "share": 0.1, "nitrogen": 0}, "what": "one periodic stack of amorphous Ti₀.₉Lu₀.₁O₁.₉₅ and monolayer MoSe₂, with two interfaces", "formula": "Lu4Mo12Ti37H8O84Se24", "method": "A stack is periodic, with one perfect trigonal prismatic sheet of 12 formula units between the two faces of a film of the insulator. The film was melted and quenched alone by the learned potential PET-MAD, with every mass set to 25 u, and four hydrogens on each face, which extra anions balance (two H₂O in an oxide). Restraints kept it within 21 Å, the anions apart, and each hydrogen on an anion near its face. That potential, with D3's dispersion, laid the sheet on the film and set the stack's height. Then r²SCAN+rVV10 relaxed its atoms for up to about eight steps at Γ, and r²SCAN at one other k-point lined up the sheet and the film's middle by the potentials at their atoms. The insulator's edges are medians over 6 cells of the glass alone, which PET-MAD quenched and r²SCAN relaxed. They are from PBE0 with 1/ε∞ of exact exchange, in one snapshot of PET-MAD's zero-point and 300 K vibrations. The sheet is cut from the 2H crystal, as r²SCAN+rVV10 relaxes that. Its edges are the free sheet's in HSE06, each moved as spin–orbit coupling moves r²SCAN's. The code is our DFT code, but for the crystal, the spin–orbit shifts and the glass's ε∞, which are VASP's.", "check_against_measurements": {"summary": "This method failed its check, against 20 barriers for holes by photoemission on MoS₂ and WS₂ of one or more layers. A change of insulator was 1.31 eV off (root mean square), where 0.5 was allowed and predicting no change gives 1.28. The values were 1.0 eV off, and the worst, one each of TiO₂ and ZnO, 2.5 eV. Three changes of channel on silica were 0.95 eV off, against 0.57. Six conduction edges by internal photoemission were from 0.4 eV too low to 1.4 eV too high. These figures are from before hydrogen was tethered to the anions in the melt. The channel's gap, which the barrier for electrons subtracts, is unchecked, as are the density, the permittivity and the bonds.", "properties": {}}, "caveats": ["The barriers rest on the dipoles of the film's faces, which the potential and the assumed amount of hydrogen set, and the standard errors leave that out. The potential feels no long-range field, and nothing keeps a film unpolarised. So a stack's barriers are for the film's middle, between faces whose own can differ by 2 eV. An insulator that is grown on a sheet may meet it quite differently, and its screening of the sheet's gap isn't included.", "A stack has a gap if r²SCAN gives it over 0.3 eV at its one k-point. The others are averaged in, and the mean is unsound if they are the majority.", "By our own rule, a cell is partly crystallised if its cations' strongest Bragg peak is over half a perfect crystal's. Glassy ones have 0.15 to 0.4 of it, and some lie between.", "The hybrid's gaps of these glasses can miss those of real films by about 2 eV either way. Silica's is 9.9 eV against a measured 8.9 (Afanas'ev and Stesmans, 2000).", "The quick quench leaves defects in some films, such as molecules of water, or silicon with under four anions."], "this_stack": {"electron_barrier_ev": 0.271, "hole_barrier_ev": 2.66, "r2scan_gap_at_one_k_point_ev": 1.405}, "mean_of_all_stacks": {"electron_barrier_ev": 0.2, "hole_barrier_ev": 2.732, "percent_with_a_gap": 100.0}, "partly_crystallised": false, "strongest_bragg_peak_of_the_cations": 0.225, "closest_pair_across_without_hydrogen": {"atoms": "Se–O", "angstrom": 2.99}, "hydrogens_on_no_anion": 0, "oxygens_with_two_or_more_hydrogens": 1, "quench_ps": 13.8, "structure_from_learned_potential": {"lattice_angstrom": [[11.46, 0.0, 0.0], [-5.73, 9.924, 0.0], [0.0, 0.0, 24.48]], "sites_fractional": [["Mo", 0.1643, 0.6708, 0.0631], ["Se", 0.8326, 0.3353, 0.9948], ["Se", 0.8307, 0.3349, 0.1305], ["Mo", 0.3316, 0.0026, 0.0622], ["Se", 0.9986, 0.6689, 0.9943], ["Se", 0.9976, 0.6695, 0.1305], ["Mo", 0.1639, 0.1682, 0.0631], ["Se", 0.83, 0.8344, 0.9947], ["Se", 0.8312, 0.8351, 0.1299], ["Mo", 0.3319, 0.5034, 0.0635], ["Se", 0.9962, 0.1673, 0.9963], ["Se", 0.9969, 0.1679, 0.1307], ["Mo", 0.4974, 0.8356, 0.0623], ["Se", 0.1651, 0.5044, 0.9969], ["Se", 0.1643, 0.5033, 0.1308], ["Mo", 0.4968, 0.3335, 0.063], ["Se", 0.164, 0.0025, 0.9949], ["Se", 0.1639, 0.001, 0.13], ["Mo", 0.6642, 0.669, 0.0627], ["Se", 0.3309, 0.3366, 0.9963], ["Se", 0.3309, 0.3354, 0.1309], ["Mo", 0.83, 0.0009, 0.0629], ["Se", 0.4973, 0.6682, 0.995], ["Se", 0.4983, 0.6706, 0.1302], ["Mo", 0.6642, 0.1689, 0.0623], ["Se", 0.3308, 0.8355, 0.9946], ["Se", 0.3318, 0.8368, 0.1301], ["Mo", 0.8337, 0.5024, 0.0625], ["Se", 0.4979, 0.1692, 0.9944], ["Se", 0.4976, 0.1677, 0.1302], ["Mo", 0.9971, 0.8343, 0.0623], ["Se", 0.6648, 0.5006, 0.9963], ["Se", 0.6655, 0.5011, 0.1291], ["Mo", 0.9973, 0.335, 0.0633], ["Se", 0.6647, 0.0021, 0.9947], ["Se", 0.6635, 0.0021, 0.13], ["O", 0.3362, 0.2377, 0.8729], ["O", 0.1042, 0.0326, 0.5316], ["O", 0.1679, 0.6013, 0.8642], ["O", 0.7534, 0.723, 0.6706], ["O", 0.9724, 0.7178, 0.6226], ["O", 0.7113, 0.8897, 0.3072], ["Ti", 0.3159, 0.8504, 0.3777], ["Ti", 0.4495, 0.2262, 0.809], ["Ti", 0.508, 0.0966, 0.4431], ["Ti", 0.2151, 0.3014, 0.8405], ["Ti", 0.5968, 0.6285, 0.4242], ["O", 0.1737, 0.874, 0.3405], ["O", 0.4678, 0.5462, 0.5965], ["Lu", 0.0066, 0.1239, 0.6577], ["O", 0.9625, 0.3865, 0.4131], ["O", 0.2437, 0.4776, 0.6836], ["Ti", 0.8064, 0.2272, 0.4299], ["O", 0.4311, 0.3891, 0.3225], ["O", 0.338, 0.8819, 0.7304], ["O", 0.3646, 0.1028, 0.7524], ["O", 0.7322, 0.5687, 0.756], ["Ti", 0.6547, 0.9466, 0.3656], ["O", 0.4774, 0.898, 0.3474], ["Ti", 0.9348, 0.8022, 0.6808], ["Ti", 0.292, 0.3617, 0.7244], ["Ti", 0.3616, 0.9398, 0.8032], ["O", 0.9244, 0.6329, 0.3945], ["Ti", 0.7279, 0.742, 0.2972], ["Ti", 0.4634, 0.3744, 0.6115], ["O", 0.4571, 0.0906, 0.8457], ["O", 0.8106, 0.9128, 0.509], ["O", 0.5123, 0.7128, 0.7011], ["O", 0.0211, 0.6032, 0.2833], ["Ti", 0.1415, 0.5009, 0.4189], ["O", 0.3668, 0.3378, 0.7858], ["Lu", 0.5989, 0.3933, 0.4845], ["Lu", 0.6103, 0.8717, 0.4976], ["O", 0.2652, 0.5498, 0.5785], ["O", 0.0477, 0.2454, 0.5859], ["Lu", 0.0414, 0.659, 0.8154], ["O", 0.222, 0.2053, 0.69], ["O", 0.2155, 0.6636, 0.3781], ["O", 0.1296, 0.3255, 0.8978], ["O", 0.8965, 0.7659, 0.2991], ["O", 0.9261, 0.4564, 0.7647], ["O", 0.7192, 0.2354, 0.711], ["O", 0.2086, 0.4009, 0.3803], ["O", 0.3787, 0.857, 0.4544], ["O", 0.328, 0.1821, 0.6003], ["Ti", 0.1276, 0.5745, 0.599], ["O", 0.6126, 0.5836, 0.8763], ["O", 0.4695, 0.44, 0.4261], ["O", 0.501, 0.2834, 0.6701], ["O", 0.1758, 0.7383, 0.5674], ["O", 0.076, 0.1437, 0.8181], ["O", 0.6154, 0.4179, 0.575], ["O", 0.0056, 0.9635, 0.4146], ["Ti", 0.22, 0.8049, 0.4904], ["O", 0.0865, 0.6223, 0.4736], ["O", 0.7245, 0.6125, 0.4573], ["Ti", 0.7567, 0.6527, 0.8275], ["O", 0.1951, 0.4192, 0.7829], ["O", 0.5018, 0.6491, 0.4908], ["O", 0.6202, 0.3302, 0.7905], ["O", 0.0009, 0.2747, 0.7094], ["O", 0.624, 0.6207, 0.3488], ["O", 0.2173, 0.1624, 0.3448], ["Ti", 0.5925, 0.8537, 0.7652], ["O", 0.4622, 0.1739, 0.4991], ["O", 0.9418, 0.9572, 0.7242], ["Ti", 0.1905, 0.757, 0.7008], ["O", 0.1906, 0.6375, 0.7596], ["O", 0.1742, 0.8848, 0.4419], ["Ti", 0.6223, 0.623, 0.7176], ["O", 0.6183, 0.9687, 0.7095], ["Ti", 0.3888, 0.6091, 0.6488], ["O", 0.2252, 0.4777, 0.4787], ["Ti", 0.0692, 0.4419, 0.7283], ["O", 0.9757, 0.7744, 0.5136], ["O", 0.2205, 0.9161, 0.647], ["O", 0.3158, 0.7365, 0.6456], ["O", 0.49, 0.8862, 0.5621], ["O", 0.9631, 0.435, 0.5773], ["O", 0.7944, 0.1232, 0.3713], ["O", 0.6339, 0.7127, 0.782], ["O", 0.3808, 0.3516, 0.5309], ["O", 0.6402, 0.8151, 0.4139], ["O", 0.3857, 0.0546, 0.3906], ["O", 0.7233, 0.2488, 0.596], ["Ti", 0.9182, 0.9858, 0.7951], ["O", 0.6599, 0.268, 0.4302], ["Ti", 0.3009, 0.3158, 0.3884], ["Ti", 0.3644, 0.1186, 0.6745], ["O", 0.7525, 0.9734, 0.7987], ["O", 0.0731, 0.5596, 0.6699], ["Ti", 0.7563, 0.4005, 0.7367], ["O", 0.4779, 0.051, 0.6421], ["O", 0.8096, 0.4729, 0.5104], ["O", 0.2777, 0.9616, 0.5436], ["O", 0.6458, 0.6582, 0.2342], ["O", 0.8088, 0.0969, 0.6255], ["O", 0.0368, 0.7579, 0.7311], ["O", 0.8576, 0.5946, 0.8558], ["Ti", 0.3666, 0.8945, 0.6008], ["O", 0.2567, 0.1776, 0.4455], ["Ti", 0.0069, 0.7156, 0.3315], ["Ti", 0.9596, 0.9234, 0.4865], ["Ti", 0.2894, 0.6132, 0.8205], ["O", 0.855, 0.1976, 0.498], ["O", 0.8898, 0.8355, 0.829], ["Ti", 0.0912, 0.8709, 0.5859], ["Ti", 0.3599, 0.5068, 0.5249], ["O", 0.4388, 0.8084, 0.8105], ["O", 0.2054, 0.8569, 0.8325], ["Ti", 0.2928, 0.1472, 0.5246], ["Ti", 0.667, 0.1062, 0.6616], ["Ti", 0.1826, 0.0277, 0.3917], ["O", 0.3657, 0.5263, 0.8596], ["Ti", 0.8963, 0.2385, 0.57], ["O", 0.6282, 0.033, 0.4459], ["O", 0.4618, 0.4693, 0.688], ["Ti", 0.9199, 0.6184, 0.4693], ["O", 0.0108, 0.9451, 0.6283], ["Ti", 0.7854, 0.4238, 0.5943], ["O", 0.7842, 0.467, 0.6643], ["H", 0.3959, 0.3705, 0.286], ["H", 0.0657, 0.5538, 0.2928], ["H", 0.5097, 0.4833, 0.3261], ["H", 0.6783, 0.6147, 0.2098], ["H", 0.619, 0.5325, 0.9063], ["H", 0.1613, 0.4168, 0.9099], ["H", 0.3064, 0.169, 0.9006], ["H", 0.4614, 0.55, 0.8647]]}, "structure_after_r2scan": {"lattice_angstrom": [[11.46, 0.0, 0.0], [-5.73, 9.924, 0.0], [0.0, 0.0, 24.48]], "sites_fractional": [["Mo", 0.1577, 0.6661, 0.0641], ["Se", 0.8256, 0.3309, 0.9954], ["Se", 0.8246, 0.3309, 0.1318], ["Mo", 0.3246, 0.9979, 0.0634], ["Se", 0.992, 0.6647, 0.9952], ["Se", 0.9911, 0.6654, 0.1318], ["Mo", 0.1571, 0.1647, 0.064], ["Se", 0.8233, 0.8309, 0.9955], ["Se", 0.8247, 0.831, 0.1315], ["Mo", 0.325, 0.4986, 0.0642], ["Se", 0.9893, 0.1626, 0.9965], ["Se", 0.9903, 0.1636, 0.1322], ["Mo", 0.4904, 0.8313, 0.0635], ["Se", 0.1579, 0.4991, 0.9974], ["Se", 0.1575, 0.4984, 0.132], ["Mo", 0.4892, 0.3292, 0.0641], ["Se", 0.1576, 0.9987, 0.9956], ["Se", 0.1572, 0.997, 0.1313], ["Mo", 0.6572, 0.6653, 0.0637], ["Se", 0.3241, 0.3319, 0.9965], ["Se", 0.3239, 0.3311, 0.1322], ["Mo", 0.8238, 0.9971, 0.0641], ["Se", 0.4906, 0.6646, 0.9956], ["Se", 0.4907, 0.6659, 0.1315], ["Mo", 0.6579, 0.1652, 0.0636], ["Se", 0.324, 0.8312, 0.9953], ["Se", 0.3247, 0.8321, 0.1317], ["Mo", 0.8271, 0.4979, 0.0635], ["Se", 0.4909, 0.1646, 0.9955], ["Se", 0.4905, 0.1633, 0.1317], ["Mo", 0.9904, 0.8305, 0.0632], ["Se", 0.6578, 0.4965, 0.9972], ["Se", 0.6588, 0.4966, 0.1303], ["Mo", 0.9904, 0.33, 0.0642], ["Se", 0.6578, 0.9981, 0.9958], ["Se", 0.6569, 0.9979, 0.1316], ["O", 0.3319, 0.2242, 0.8701], ["O", 0.1063, 0.0387, 0.5304], ["O", 0.1589, 0.5825, 0.8635], ["O", 0.7607, 0.7214, 0.6678], ["O", 0.9821, 0.7214, 0.6223], ["O", 0.7067, 0.8912, 0.3057], ["Ti", 0.315, 0.8531, 0.3786], ["Ti", 0.447, 0.2229, 0.8041], ["Ti", 0.5104, 0.1004, 0.4425], ["Ti", 0.2159, 0.2939, 0.8409], ["Ti", 0.5988, 0.6329, 0.4233], ["O", 0.1746, 0.8757, 0.3394], ["O", 0.4659, 0.5505, 0.5969], ["Lu", 0.009, 0.1258, 0.6575], ["O", 0.9637, 0.3914, 0.4129], ["O", 0.2607, 0.4961, 0.6874], ["Ti", 0.8075, 0.2295, 0.4294], ["O", 0.4342, 0.3927, 0.3214], ["O", 0.3371, 0.8981, 0.7414], ["O", 0.3623, 0.1282, 0.7431], ["O", 0.7437, 0.5724, 0.7543], ["Ti", 0.6558, 0.9506, 0.3646], ["O", 0.4794, 0.907, 0.349], ["Ti", 0.9402, 0.8027, 0.6804], ["Ti", 0.299, 0.3692, 0.7241], ["Ti", 0.3655, 0.9131, 0.8154], ["O", 0.9316, 0.6401, 0.3948], ["Ti", 0.7257, 0.7444, 0.2956], ["Ti", 0.4664, 0.3787, 0.6095], ["O", 0.4591, 0.0844, 0.8382], ["O", 0.8117, 0.9166, 0.5089], ["O", 0.5293, 0.7206, 0.6992], ["O", 0.0102, 0.6008, 0.2845], ["Ti", 0.1432, 0.502, 0.4206], ["O", 0.369, 0.344, 0.7869], ["Lu", 0.6029, 0.3985, 0.4818], ["Lu", 0.6116, 0.8761, 0.4966], ["O", 0.2658, 0.5599, 0.5809], ["O", 0.0478, 0.2471, 0.5854], ["Lu", 0.0427, 0.6563, 0.8168], ["O", 0.2243, 0.2185, 0.686], ["O", 0.2235, 0.6682, 0.3829], ["O", 0.123, 0.3162, 0.8951], ["O", 0.897, 0.776, 0.2996], ["O", 0.9329, 0.4612, 0.7633], ["O", 0.7282, 0.2385, 0.7102], ["O", 0.2114, 0.4026, 0.3823], ["O", 0.3878, 0.8671, 0.4556], ["O", 0.3281, 0.1889, 0.5979], ["Ti", 0.1204, 0.5754, 0.5966], ["O", 0.61, 0.5723, 0.8742], ["O", 0.4732, 0.4434, 0.4249], ["O", 0.5121, 0.2909, 0.6623], ["O", 0.1874, 0.748, 0.5688], ["O", 0.0787, 0.1374, 0.8149], ["O", 0.6191, 0.4266, 0.5712], ["O", 0.0101, 0.9652, 0.4151], ["Ti", 0.2269, 0.8104, 0.4908], ["O", 0.0892, 0.6255, 0.4775], ["O", 0.7276, 0.6197, 0.4567], ["Ti", 0.7587, 0.6457, 0.8272], ["O", 0.1937, 0.4174, 0.7826], ["O", 0.5001, 0.6521, 0.4902], ["O", 0.6178, 0.3302, 0.7856], ["O", 0.0081, 0.2851, 0.7048], ["O", 0.6277, 0.6248, 0.3487], ["O", 0.2205, 0.1647, 0.3438], ["Ti", 0.599, 0.8494, 0.7663], ["O", 0.4655, 0.1795, 0.4979], ["O", 0.9425, 0.9562, 0.723], ["Ti", 0.2026, 0.7676, 0.7047], ["O", 0.1995, 0.6442, 0.7605], ["O", 0.1785, 0.8818, 0.4394], ["Ti", 0.6297, 0.6219, 0.7159], ["O", 0.6172, 0.9699, 0.7131], ["Ti", 0.3966, 0.6251, 0.6489], ["O", 0.2209, 0.4793, 0.4818], ["Ti", 0.0758, 0.449, 0.7273], ["O", 0.9808, 0.7795, 0.5141], ["O", 0.2295, 0.9241, 0.6477], ["O", 0.3345, 0.7572, 0.651], ["O", 0.4945, 0.8872, 0.5629], ["O", 0.9582, 0.4329, 0.5768], ["O", 0.7969, 0.1273, 0.3707], ["O", 0.6379, 0.7074, 0.7813], ["O", 0.3823, 0.3583, 0.5286], ["O", 0.6403, 0.8191, 0.4134], ["O", 0.384, 0.0594, 0.3913], ["O", 0.7199, 0.2452, 0.5948], ["Ti", 0.9226, 0.9792, 0.795], ["O", 0.6623, 0.2717, 0.4285], ["Ti", 0.3054, 0.3192, 0.3876], ["Ti", 0.3671, 0.1253, 0.6696], ["O", 0.7572, 0.9676, 0.8], ["O", 0.0852, 0.5697, 0.6687], ["Ti", 0.7614, 0.4029, 0.7351], ["O", 0.4834, 0.0545, 0.6428], ["O", 0.8124, 0.4749, 0.5083], ["O", 0.2787, 0.9675, 0.5421], ["O", 0.6377, 0.6492, 0.236], ["O", 0.8093, 0.0955, 0.6263], ["O", 0.0445, 0.7605, 0.7315], ["O", 0.8554, 0.5832, 0.8553], ["Ti", 0.3724, 0.8996, 0.6014], ["O", 0.2599, 0.1821, 0.4442], ["Ti", 0.0044, 0.7205, 0.3306], ["Ti", 0.9609, 0.9265, 0.4867], ["Ti", 0.2851, 0.5972, 0.8221], ["O", 0.8574, 0.2006, 0.4977], ["O", 0.8978, 0.8279, 0.8271], ["Ti", 0.0971, 0.8758, 0.5856], ["Ti", 0.3609, 0.513, 0.5264], ["O", 0.4437, 0.792, 0.8137], ["O", 0.2068, 0.8437, 0.8436], ["Ti", 0.294, 0.1536, 0.5221], ["Ti", 0.6682, 0.1036, 0.6632], ["Ti", 0.1854, 0.0295, 0.3896], ["O", 0.3623, 0.5142, 0.8623], ["Ti", 0.8947, 0.2372, 0.57], ["O", 0.6339, 0.0402, 0.4463], ["O", 0.4712, 0.4701, 0.6888], ["Ti", 0.9255, 0.6233, 0.4698], ["O", 0.0163, 0.9479, 0.6278], ["Ti", 0.7798, 0.4193, 0.5928], ["O", 0.7902, 0.4686, 0.6627], ["H", 0.4014, 0.3735, 0.2844], ["H", 0.9955, 0.5127, 0.2943], ["H", 0.514, 0.4861, 0.325], ["H", 0.6617, 0.5987, 0.2111], ["H", 0.6167, 0.524, 0.9055], ["H", 0.1431, 0.4045, 0.9081], ["H", 0.3014, 0.1519, 0.8964], ["H", 0.4589, 0.5374, 0.8649]]}, "definitions": "The barrier for holes is the channel's valence edge less the insulator's, and that for electrons is the insulator's conduction edge less the channel's. By our own rule, the glass's valence edge passes over one filled level for every 20 anions, which in oxides usually puts it 0.2 to 0.7 eV under the highest, and with nitrogen can put it further. Its conduction edge passes over up to as many empty levels that are spread over fewer than ten atoms.", "run_times": ["r²SCAN and HSE06 on the channel in our DFT code, 2 runs (3 to 12 atoms): 10 to 58 s each on 16 vCPUs (AMD EPYC).", "melt, quench and vibrations of the glass with PET-MAD, 6 runs (106 atoms): 2,123 to 3,692 s each on 4 vCPUs (AMD EPYC).", "r²SCAN relaxation of the glass in our DFT code, 6 runs (106 atoms): 221 to 497 s each on 16 vCPUs (AMD EPYC).", "levels of the glass in our DFT code, once with HSE06 and twice with dielectric-dependent PBE0, 6 runs (106 atoms): 310 to 651 s each on 16 vCPUs (AMD EPYC, Intel Xeon).", "melt and quench of the film with PET-MAD, 16 runs (133 atoms): 1,618 to 2,297 s each on 4 vCPUs (AMD EPYC).", "relaxation of the sheet on the film with PET-MAD and D3, 16 runs (169 atoms): 446 to 857 s each on 4 vCPUs (AMD EPYC).", "r²SCAN+rVV10 relaxation of the stack in our DFT code, 15 runs (169 atoms): 89 to 250 s each on 16 vCPUs (AMD EPYC).", "r²SCAN+rVV10 relaxation of the stack in our DFT code, with no result as it stopped with an error, 2 runs: 233 to 266 s each on 16 vCPUs (AMD EPYC, Intel Xeon)."]}